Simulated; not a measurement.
{"case": "Pt in place of W at the interface of WSi₂(110) on Si(111)", "method": "The results below are calculated by density functional theory, and not measured. Each follows the name of its functional. The learned potential PET-MAD relaxed 189 starting structures. From its lowest and undistorted sites, r²SCAN in our DFT code (PAW, 500 eV, Gaussian smearing of 0.1 eV) relaxed 15 to 0.02 eV/Å on a shifted 3×3 k-mesh, and gave the listed sites' values on 6×6. The slab has a dipole correction. Its two ends are held, at the distance that PET-MAD's relaxation or else the clean cell gave, unless r²SCAN's stress across it was over 0.3 GPa and so reset that. HSE06, also in our DFT code, ran on the whole cell at r²SCAN's structures. Its value is its difference from r²SCAN on 4×4, added to r²SCAN's. Taking that on 3×3 instead moves the energies and shifts that are given by up to 0.02 eV. For 4 of HSE06's sites our DFT code warned that a state with a gap or unpaired electrons might lie lower, which wasn't pursued. Band edges are the bulk crystal's in the same functional, placed in the cell by the potential at its atoms. For the lower density, only each region's lowest site, and any undistorted rival of a distorted one, were relaxed again by r²SCAN in a wider cell, with spin where they had it and values on 3×3. The meshes leave a change of under about 0.03 eV between the densities unresolved. A site has spin only where a moment is given. Nothing has spin–orbit coupling.", "check_against_measurements": "This method failed its check against measurements: r²SCAN missed 14 segregation and partition energies at silicides and germanides by 0.46 eV (root mean square), against 0.28 eV for guessing zero, though nearly all of those rest on one study each and about half weren't at equilibrium. Its shifts at the lowest site missed 22 measured changes in the effective barrier, mostly at unknown densities of dopant, by 0.26 eV, against 0.29 eV for guessing no change, and had the right sign for only 11 of the 15 that were 0.1 eV or more. No measurement tested the segregation energy from the semiconductor's interior, which site is lowest, the barriers themselves, or any value in HSE06 or at the lower density.", "numerical_checks": "In 24 cases at contacts, r²SCAN single points in VASP came within 0.08 eV of our DFT code's for one segregation energy each and any shift, and a finer k-mesh moved those by up to 0.04 eV. A longer search found no lower site for that energy but for a form of Se in Si that only a dense sheet can take. A slab thinner by a fifth moved four dopants' energies at one contact by up to 0.07 eV from the semiconductor's interior and 0.13 eV from the metal's.", "limits": "This is one ordered interface at 0 K, with one dopant atom in each cell. It has no steps, dislocations, vacancies, clusters or second phases, which can dominate a real sample, and nothing tests whether so much of the dopant would dissolve.", "interface": "Calculated figures here are r²SCAN's, unless another method is named. WSi₂ (C11b, space group I4/mmm, with a = 3.21 and c = 7.80 Å before straining) is laid with its (110) face on Si(111), and its [0 0 1] direction along the semiconductor's [1 −1 0]. The semiconductor has r²SCAN's own lattice, and the contact is strained to fit it, by −1.3% along that direction and −2.1% across it. That leaves it under a mean compression of 7.7 GPa, which a relaxed film lacks. That stress raises a dopant's energy inside the contact by about 0.24 eV for each 5 Å³ that it adds, and does the opposite for one that shrinks the crystal. This orientation was picked because it fits a small cell, and needn't be the one in which a real film grows. The Si ends in a plane of 4 Si, with 1 bond between those atoms. The next plane has 1 Si, and the one over it 6 Si and 3 W. At the interface, 1 Si lies off the contact's own sites, and is counted with it. The bonds from the semiconductor to the contact, up to 1.2 times the sum of the covalent radii, are 4 Si–W of 2.58 to 2.68 Å and 3 Si–Si of 2.31 to 2.55 Å. The slab has 29 Å of the semiconductor under 16 Å of the contact. The contact's far face is held on the strained crystal's sites, and is bare. Hydrogen closes every bond of the semiconductor's far face. The learned potential PET-MAD searched over where each crystal ends and how the two lie, with single atoms of W and Si added or removed, and r²SCAN relaxed 7 of its lowest structures. The lowest of those was taken. Short anneals with that potential then found no lower arrangement of the same atoms. The search may have missed a lower structure, and kept only abrupt ones, so any mixing or further reaction of the two crystals is left out. The structure wasn't compared with a measured one.", "definitions": "The segregation energy is that of the cell with Pt on the lowest site found at the interface, less that with it on the lowest found in one side's interior, both in place of W. It is negative where the dopant prefers the interface, which reaches from about 2.5 Å under the boundary to 3.3 Å over it. The boundary is the height at which Si, below, meets WSi₂. The energies in sites count from that lowest site at the interface. Every cell is neutral and has one dopant, so in an interior too the dopants form a sheet. Its carriers can pass to the other side, 1 to 2 nm away, so that reference isn't a bulk crystal's at a set Fermi level. The shift is the doped cell's barrier for electrons less the clean cell's, from the electrostatic potential at the deep atoms of each side, so that it includes any band bending in the first 1 to 2 nm. The barrier for holes changes by as much the other way. A barrier lies between the Fermi level and a band edge of bulk Si, and is negative where the Fermi level is in that band. Pt was also tried in place of Si or as an interstitial, with DFT only where the potential put that near the lowest. Sites that replace different atoms are compared at the chemical potentials that the crystals Si and WSi₂ set.", "warnings": ["Some of these results are doubtful; see the notes after them."], "dopant_density_in_1e14_per_cm2": 1.95, "segregation_energy_eV": {"from the interior of WSi₂": {"r2SCAN": -1.87, "HSE06": -1.88}}, "electron_barrier_shift_eV": {"r2SCAN": 0.01, "HSE06": -0.01}, "lowest_site_at_the_interface": {"relaxed_in": "r2SCAN", "place": "the second atomic layer of WSi₂", "sort": "in place of W", "height_over_the_boundary_A": 2.3, "neighbours": "9 Si at 2.44 to 2.82 Å and 2 W at 3.01 to 3.05 Å", "replaces_atom": 103, "largest_move_of_another_atom_A": 1.1}, "barriers_eV": {"r2SCAN": {"clean": {"for electrons": 0.31, "for holes": 0.47}, "doped": {"for electrons": 0.32, "for holes": 0.46}}, "HSE06": {"clean": {"for electrons": 0.44, "for holes": 0.72}, "doped": {"for electrons": 0.43, "for holes": 0.73}}}, "at_a_lower_density_in_r2SCAN": {"dopant_density_in_1e14_per_cm2": 0.49, "segregation_energy_eV": {"from the interior of WSi₂": -1.58}, "electron_barrier_shift_eV": -0.01, "neighbours_at_the_interface": "8 Si at 2.43 to 2.66 Å and 2 W at 2.97 to 3.00 Å"}, "over_all_sorts_of_site_in_r2SCAN": {"lowest_sort": {"at the interface": "in place of Si", "inside Si": "in place of Si", "inside WSi₂": "in place of W"}, "segregation_energy_eV": {"from the interior of Si": -1.93, "from the interior of WSi₂": -3.15}, "electron_barrier_shift_eV": -0.04}, "sites": [{"relaxed_in": "r2SCAN", "place": "the interior of Si", "sort": "in place of Si", "height_over_the_boundary_A": -16.2, "neighbours": "4 Si at 2.33 to 2.36 Å", "replaces_atom": 35, "moment_muB": {"r2SCAN": 1.0}, "counts_as_the_interface": false, "energy_eV": {"r2SCAN": 0.65}}, {"relaxed_in": "r2SCAN", "place": "the first atomic layer of WSi₂", "sort": "in place of Si", "height_over_the_boundary_A": 0.1, "neighbours": "7 Si at 2.39 to 2.78 Å and 2 W at 2.99 to 3.07 Å", "replaces_atom": 76, "counts_as_the_interface": true, "energy_eV": {"r2SCAN": -1.27, "HSE06": -1.14}, "electron_barrier_shift_eV": {"r2SCAN": -0.04, "HSE06": -0.07}}, {"relaxed_in": "r2SCAN", "place": "the second atomic layer of WSi₂", "sort": "in place of W", "height_over_the_boundary_A": 2.3, "neighbours": "9 Si at 2.44 to 2.82 Å and 2 W at 3.01 to 3.05 Å", "replaces_atom": 103, "largest_move_of_another_atom_A": 1.1, "counts_as_the_interface": true, "energy_eV": {"r2SCAN": 0.0, "HSE06": 0.0}, "electron_barrier_shift_eV": {"r2SCAN": 0.01, "HSE06": -0.01}}, {"relaxed_in": "r2SCAN", "place": "the second atomic layer of WSi₂", "sort": "in place of W", "height_over_the_boundary_A": 2.4, "neighbours": "9 Si at 2.47 to 2.74 Å and 2 W at 3.02 to 3.04 Å", "replaces_atom": 85, "counts_as_the_interface": true, "energy_eV": {"r2SCAN": 0.22}, "electron_barrier_shift_eV": {"r2SCAN": 0.03}}, {"relaxed_in": "r2SCAN", "place": "the second atomic layer of WSi₂", "sort": "in place of W", "height_over_the_boundary_A": 2.4, "neighbours": "9 Si at 2.44 to 2.74 Å and 2 W at 2.96 to 3.06 Å", "replaces_atom": 103, "moved_off_that_site_A": 0.4, "largest_move_of_another_atom_A": 0.6, "counts_as_the_interface": true, "energy_eV": {"r2SCAN": 0.06, "HSE06": 0.05}, "electron_barrier_shift_eV": {"r2SCAN": 0.01, "HSE06": 0.01}}, {"relaxed_in": "r2SCAN", "place": "the second atomic layer of WSi₂", "sort": "in place of W", "height_over_the_boundary_A": 2.4, "neighbours": "8 Si at 2.43 to 2.70 Å and 2 W at 2.99 to 3.00 Å", "replaces_atom": 94, "counts_as_the_interface": true, "energy_eV": {"r2SCAN": 0.23}, "electron_barrier_shift_eV": {"r2SCAN": -0.04}}, {"relaxed_in": "r2SCAN", "place": "the interior of WSi₂", "sort": "in place of W", "height_over_the_boundary_A": 8.7, "neighbours": "10 Si at 2.53 to 2.87 Å and 4 W at 3.05 to 3.41 Å", "replaces_atom": 137, "counts_as_the_interface": false, "energy_eV": {"r2SCAN": 1.87}}, {"relaxed_in": "r2SCAN", "place": "the interior of WSi₂", "sort": "in place of W", "height_over_the_boundary_A": 9.2, "neighbours": "10 Si at 2.53 to 2.88 Å and 4 W at 3.05 to 3.42 Å", "replaces_atom": 125, "counts_as_the_interface": false, "energy_eV": {"r2SCAN": 1.87, "HSE06": 1.88}}], "change_in_an_electrons_potential_energy": {"about": "In r²SCAN, with the dopant on that lowest site: the median over the other atoms in slices of 4 Å, against the deep atoms of Si.", "height_over_the_boundary_A": [-29, -26, -22, -17, -13, -10, -6, -2, 2, 6, 10, 15], "eV": [0.0, 0.0, 0.0, 0.0, 0.0, 0.0, 0.0, 0.04, -0.19, -0.05, -0.01, -0.01]}, "structures": {"about": "Cartesian positions in Å, both relaxed in r²SCAN. The doped one has the lowest site at the interface, and began from PET-MAD's relaxed structure. Atoms count from 1.", "cell": [[7.6993, 0.0, 0.0], [-3.8496, 6.6678, 0.0], [0.0, 0.0, 59.8041]], "boundary_z": 37.51, "held_atoms": [1, 2, 8, 9, 15, 16, 22, 23, 29, 30, 31, 32, 119, 120, 121, 122, 123, 124, 131, 132, 133, 134, 135, 136, 143, 144, 145, 146, 147, 148], "clean": ["Si -1.917 3.328 7.995", "Si 0.008 4.440 8.755", "Si 0.008 4.440 11.109", "Si 1.932 5.551 11.896", "Si 1.933 5.552 14.252", "Si -3.842 6.663 15.039", "Si -3.842 6.663 17.396", "Si -3.842 6.662 7.995", "Si 1.932 1.106 8.755", "Si 1.933 1.106 11.110", "Si 3.857 2.218 11.896", "Si 3.858 2.218 14.252", "Si -1.917 3.329 15.039", "Si -1.917 3.329 17.396", "Si 1.932 3.329 7.995", "Si 3.857 4.440 8.755", "Si 3.858 4.440 11.109", "Si -1.917 5.551 11.896", "Si -1.917 5.551 14.253", "Si 0.007 6.663 15.038", "Si 0.007 6.663 17.396", "Si 0.008 6.662 7.995", "Si 5.782 1.106 8.755", "Si 5.782 1.106 11.109", "Si 0.008 2.217 11.896", "Si 0.008 2.218 14.253", "Si 1.932 3.329 15.038", "Si 1.933 3.330 17.395", "H -1.917 3.329 6.500", "H -3.842 6.662 6.500", "H 1.932 3.328 6.500", "H 0.008 6.662 6.501", "Si 1.932 1.108 18.181", "Si 1.932 1.109 20.538", "Si 3.856 2.219 21.325", "Si 3.856 2.220 23.683", "Si -1.920 3.335 24.466", "Si -1.922 3.340 26.822", "Si 0.005 4.444 27.613", "Si 0.004 4.445 29.971", "Si 1.911 5.591 30.746", "Si 0.008 4.441 18.181", "Si 0.008 4.441 20.538", "Si 1.933 5.551 21.326", "Si 1.934 5.550 23.684", "Si -3.841 6.664 24.466", "Si -3.839 6.664 26.823", "Si 1.939 1.096 27.619", "Si 1.947 1.082 29.980", "Si 3.867 2.220 30.745", "Si 5.781 1.107 18.183", "Si 5.781 1.106 20.540", "Si 0.006 2.219 21.325", "Si 0.005 2.219 23.682", "Si 1.929 3.327 24.472", "Si 1.927 3.322 26.831", "Si 3.845 4.443 27.612", "Si 3.831 4.445 29.969", "Si -1.938 5.519 30.772", "Si 3.857 4.441 18.181", "Si 3.858 4.441 20.538", "Si -1.917 5.554 21.322", "Si -1.915 5.556 23.678", "Si 0.010 6.665 24.467", "Si 0.015 6.665 26.824", "Si 5.789 1.119 27.599", "Si 5.799 1.132 29.952", "Si 0.038 2.221 30.750", "Si 1.887 5.627 33.102", "Si 3.840 6.669 33.913", "Si 0.003 0.014 36.265", "Si 1.736 1.448 37.127", "Si 3.879 2.216 33.101", "Si -1.852 3.227 33.946", "Si 5.869 3.005 36.316", "Si -1.022 5.406 37.786", "Si -1.982 5.466 33.137", "Si -0.116 6.657 33.881", "Si 3.622 0.244 36.222", "Si 5.636 0.777 37.225", "Si 0.079 2.212 33.105", "Si 1.988 3.411 33.840", "Si 2.189 3.600 36.156", "Si 4.218 4.480 37.154", "W 4.984 4.603 39.635", "Si 6.257 2.342 39.584", "Si 7.537 0.152 39.631", "W -0.789 5.693 41.884", "Si 0.506 3.461 41.922", "Si 1.779 1.257 41.906", "W 4.990 0.140 44.168", "Si 2.429 4.581 44.174", "Si 3.705 2.371 44.167", "W 4.986 0.156 39.662", "Si 2.445 4.592 39.517", "Si 3.716 2.389 39.593", "W 6.929 1.263 41.903", "Si 4.345 5.689 41.867", "Si 5.622 3.474 41.872", "W 1.144 2.364 44.180", "Si 2.430 0.133 44.178", "Si -0.146 4.594 44.178", "W 1.142 2.345 39.577", "Si 2.429 0.196 39.635", "Si -0.050 4.551 39.697", "W 3.051 3.469 41.887", "Si 4.354 1.252 41.869", "Si 1.788 5.704 41.866", "W 4.992 4.586 44.171", "Si 6.277 2.358 44.178", "Si 7.554 0.147 44.171", "Si 0.308 3.476 37.419", "W 6.917 1.253 46.458", "Si 4.354 5.692 46.459", "Si 5.630 3.482 46.459", "W 1.144 2.364 48.740", "Si 2.431 0.135 48.746", "Si -0.143 4.594 48.747", "W 3.069 3.476 51.020", "Si 4.356 1.247 51.020", "Si 1.782 5.705 51.020", "W 4.994 4.587 53.304", "Si 6.281 2.358 53.304", "Si 7.556 0.148 53.304", "W 3.068 3.476 46.458", "Si 4.355 1.247 46.457", "Si 1.781 5.705 46.459", "W 4.994 4.587 48.739", "Si 6.280 2.358 48.745", "Si 7.556 0.148 48.746", "W -0.780 5.698 51.020", "Si 0.507 3.469 51.020", "Si 1.782 1.260 51.020", "W 4.994 0.142 53.304", "Si 2.431 4.580 53.304", "Si 3.707 2.371 53.304", "W -0.782 5.699 46.459", "Si 0.505 3.470 46.463", "Si 1.782 1.258 46.463", "W 4.994 0.142 48.739", "Si 2.431 4.580 48.745", "Si 3.706 2.371 48.745", "W 6.919 1.253 51.020", "Si 4.356 5.692 51.020", "Si 5.632 3.482 51.020", "W 1.144 2.364 53.304", "Si 2.431 0.135 53.304", "Si -0.143 4.593 53.304"], "doped": ["Si -1.917 3.328 7.817", "Si 0.008 4.440 8.577", "Si 0.009 4.380 10.930", "Si 1.934 5.485 11.716", "Si 1.935 5.437 14.072", "Si -3.840 6.542 14.858", "Si -3.839 6.493 17.215", "Si -3.842 6.662 7.817", "Si 1.932 1.106 8.577", "Si 1.934 1.046 10.930", "Si 3.859 2.151 11.716", "Si 3.860 2.103 14.072", "Si -1.915 3.208 14.859", "Si -1.914 3.159 17.215", "Si 1.932 3.329 7.817", "Si 3.857 4.440 8.577", "Si 3.859 4.380 10.930", "Si -1.916 5.485 11.717", "Si -1.915 5.437 14.072", "Si 0.010 6.541 14.857", "Si 0.011 6.493 17.213", "Si 0.008 6.662 7.817", "Si 5.782 1.106 8.577", "Si 5.784 1.047 10.930", "Si 0.009 2.151 11.717", "Si 0.010 2.103 14.073", "Si 1.935 3.208 14.858", "Si 1.936 3.159 17.214", "H -1.917 3.329 6.322", "H -3.842 6.662 6.322", "H 1.932 3.328 6.322", "H 0.008 6.662 6.322", "Si 1.936 0.930 17.998", "Si 1.937 0.881 20.354", "Si 3.860 1.986 21.143", "Si 3.860 1.938 23.501", "Si -1.911 3.043 24.276", "Si -1.910 2.995 26.629", "Si 0.006 4.100 27.433", "Si 0.002 4.056 29.792", "Si 1.944 5.162 30.528", "Si 0.011 4.264 18.000", "Si 0.012 4.215 20.356", "Si 1.936 5.319 21.145", "Si 1.937 5.270 23.503", "Si -3.836 6.376 24.284", "Si -3.835 6.326 26.641", "Si 1.938 0.760 27.437", "Si 1.940 0.705 29.798", "Si 3.869 1.815 30.572", "Si 5.785 0.929 18.001", "Si 5.785 0.880 20.358", "Si 0.012 1.985 21.139", "Si 0.012 1.935 23.494", "Si 1.933 3.039 24.287", "Si 1.930 2.989 26.645", "Si 3.861 4.091 27.411", "Si 3.857 4.036 29.760", "Si -1.941 5.139 30.585", "Si 3.860 4.264 18.001", "Si 3.862 4.215 20.358", "Si -1.912 5.321 21.142", "Si -1.910 5.273 23.498", "Si 0.014 6.377 24.290", "Si 0.016 6.330 26.648", "Si 5.794 0.773 27.425", "Si 5.803 0.730 29.781", "Si 0.030 1.831 30.587", "Si 1.942 5.142 32.868", "Si 3.820 6.239 33.759", "Si -0.080 -0.432 36.126", "Si 1.974 0.643 36.645", "Si 3.874 1.756 32.933", "Si -1.897 2.851 33.751", "Si 5.737 2.625 36.098", "Si -1.020 4.355 37.320", "Si -1.977 5.082 32.949", "Si -0.020 6.160 33.635", "Si 3.771 -0.594 35.948", "Si 5.575 0.453 37.101", "Si 0.038 1.788 32.952", "Si 1.972 2.942 33.685", "Si 2.249 2.825 36.009", "Si 4.066 4.055 37.042", "W 5.026 4.613 39.521", "Si 6.296 2.410 39.608", "Si 7.610 0.217 39.656", "W -0.764 5.729 41.926", "Si 0.513 3.544 41.961", "Si 1.811 1.273 41.980", "W 5.004 0.179 44.176", "Si 2.439 4.620 44.180", "Si 3.715 2.411 44.154", "W 5.026 0.269 39.664", "Si 2.489 4.800 39.333", "Si 3.747 2.408 39.643", "W 6.938 1.294 41.910", "Si 4.390 5.733 41.832", "Si 5.643 3.531 41.846", "W 1.155 2.399 44.190", "Si 2.441 0.164 44.207", "Si -0.140 4.637 44.167", "Pt 1.121 2.379 39.829", "Si 2.412 0.317 38.911", "Si -0.170 4.838 39.618", "W 3.077 3.526 41.866", "Si 4.349 1.297 41.873", "Si 1.795 5.747 41.838", "W 4.993 4.619 44.175", "Si 6.284 2.395 44.184", "Si 7.564 0.176 44.168", "Si 1.174 3.717 37.786", "W 6.924 1.279 46.461", "Si 4.359 5.715 46.459", "Si 5.634 3.507 46.457", "W 1.146 2.377 48.743", "Si 2.434 0.148 48.747", "Si -0.141 4.606 48.750", "W 3.069 3.476 51.021", "Si 4.356 1.247 51.021", "Si 1.782 5.705 51.021", "W 4.994 4.587 53.304", "Si 6.281 2.358 53.304", "Si 7.556 0.148 53.304", "W 3.072 3.500 46.464", "Si 4.361 1.272 46.455", "Si 1.787 5.730 46.457", "W 4.996 4.600 48.741", "Si 6.283 2.370 48.744", "Si 7.558 0.160 48.746", "W -0.780 5.698 51.021", "Si 0.507 3.469 51.021", "Si 1.782 1.260 51.021", "W 4.994 0.142 53.304", "Si 2.431 4.580 53.304", "Si 3.707 2.371 53.304", "W -0.777 5.722 46.465", "Si 0.510 3.496 46.469", "Si 1.787 1.284 46.469", "W 4.996 0.155 48.741", "Si 2.434 4.593 48.743", "Si 3.709 2.383 48.746", "W 6.919 1.253 51.021", "Si 4.356 5.692 51.021", "Si 5.632 3.482 51.021", "W 1.144 2.364 53.304", "Si 2.431 0.135 53.304", "Si -0.143 4.593 53.304"]}, "notes_on_the_results": {"warnings": ["At the interface r²SCAN puts Pt 1.27 eV lower in place of Si, so the main values aren't those of its lowest site.", "In r²SCAN the fit leaves WSi₂ under a mean pressure of 7.7 GPa, which can move a misfitting dopant's energy there by tenths of an eV from a relaxed film's.", "At the interface, the lowest site is a distorted one only at the higher density, and the lower density's values take an undistorted one.", "In r²SCAN the segregation energy from WSi₂ changes by +0.29 eV at the lower density, so the main value isn't a lone dopant's."]}, "run_times": ["r²SCAN relaxation in our DFT code, 32 runs (148 to 149 atoms): 126 to 697 s each on 16 vCPUs (AMD EPYC).", "search of the dopant's sites with the learned potential PET-MAD (148 atoms): 354 s on 16 vCPUs (Intel Xeon).", "r²SCAN single point in our DFT code, 21 runs (2 to 148 atoms): 3 to 437 s each on 16 vCPUs (AMD EPYC).", "r²SCAN single point in our DFT code (148 atoms): 777 s on 32 vCPUs (AMD EPYC).", "HSE06 single point in our DFT code, 10 runs (148 atoms): 200 to 397 s each on 32 vCPUs (AMD EPYC).", "HSE06 single point in our DFT code (2 atoms): 7 s on 16 vCPUs (AMD EPYC).", "HSE06 single point in our DFT code (3 atoms): 38 s on 16 vCPUs (AMD EPYC).", "r²SCAN relaxation in our DFT code, 4 runs (592 atoms): 883 to 1,907 s each on 60 vCPUs (Intel Xeon).", "r²SCAN single point in our DFT code, 4 runs (592 atoms): 526 to 846 s each on 60 vCPUs (AMD EPYC, Intel Xeon).", "r²SCAN band edges of a bulk crystal in our DFT code, 2 runs (2 atoms): 5 s each on 16 vCPUs (AMD EPYC).", "HSE06 band edges of a bulk crystal in our DFT code (2 atoms): 7 s on 16 vCPUs (AMD EPYC)."]}